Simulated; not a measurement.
{"formula": "Rb4ZnF6", "space_group": "R-3c", "property": "spin–orbit splittings at the band edges", "method": {"name": "r²SCAN with spin–orbit coupling", "program": "dft", "known_error": "In our tests on 11 semiconductors with no atom heavier than tellurium, r²SCAN's split-off energies were typically 5% under the measured ones (in Carrier and Wei, arXiv:cond-mat/0403409), while its gaps are usually too narrow, and its spin splittings have had only one test against measurement (Sakano et al., arXiv:1205.3005)."}, "notes": ["The bands, and so the gap, were made self-consistent with spin–orbit coupling, with no atom moved.", "The crystal has an inversion, which with time reversal keeps every level twofold, so no band's spins are split.", "Coordinates of k are in the reciprocal axes of the conventional cell.", "The remaining notes are on the crystal's structure and ground state.", "The gap of a halide in r²SCAN is typically 25 to 35% too narrow, by our tests."], "structure": {"cell": {"a": 10.433, "c": 13.25}, "sites": [["Rb", "6a", 0, 0, 0.25], ["Rb", "18e", 0.3646, 0, 0.25], ["Zn", "6b", 0, 0, 0], ["F", "36f", 0.0199, 0.1707, 0.4098]], "relaxed_in": "r²SCAN", "starting_structure": "a guess, made by putting other elements into a known structure and scaling its cell"}, "values": {"r²SCAN_gap_without_the_coupling_eV": 5.42, "r²SCAN_gap_with_the_coupling_eV": 5.42, "valence_top_at": "zone-boundary point k = (0, 0.5, 1)", "conduction_bottom_at": "Γ", "valence_spin_splitting_meV": 0, "valence_spin_splitting_coefficient_α_eV_Å": 0, "conduction_spin_splitting_meV": 0, "conduction_spin_splitting_coefficient_α_eV_Å": 0}, "ground_state": {"method": "r²SCAN", "program": "dft", "energy_above_hull_meV_per_atom": 17, "magnetic_order": "none"}, "notes_on_the_results": {"notes": ["Without the coupling, neither edge is a threefold level that lies clear of the other bands, so no split-off energy is given."]}, "run_times": {"this_property": ["r²SCAN+SOC single point with band energies (22 atoms, 3×3×3 k-mesh, with a search for the band edges over many further k-points): 30 s on 16 vCPUs (Intel Xeon)."]}}